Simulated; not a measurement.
{"molecule": "Al(NH3)", "what": "The cross section and rate for the ionisation of amminealuminium by electrons, with its polarisability, in the gas", "formula": "H3AlN", "ligands": {"NH3": "ammine"}, "about": "Each species is calculated as one molecule in vacuum, in its lowest form found. Molecules are chosen to fill series, and some have never been made.", "series": ["The ions of M(NH3), in the gas", "The ions of AlL (L neutral), in the gas", "The ions of AlHₙ(NH3), in the gas", "The ions of AlMeₙ(NH3), in the gas", "The ions of AlClₙ(NH3), in the gas"], "method": {"structure": "The lowest form found of the neutral, a doublet, from starts that the learned potential OrbMol-v2 proposed. It was relaxed in ωB97X-D3(BJ), in PySCF.", "cross_section": "The binary-encounter-Bethe (BEB) model of Kim and Rudd (Phys. Rev. A 50, 3954), a formula with no fitted constant, on the binding and kinetic energies of Hartree–Fock orbitals from PySCF 2.15.1. Those are in def2-TZVP. The level with the largest share (97%) of the orbital that ωB97X-D3(BJ)'s ion lacks is moved to ωB97M-V's vertical ionisation energy, as is any that lies above that, and the others keep Hartree–Fock's energies, which are often too deep. The rates depend strongly on those levels, so they're rougher than the peak. It's the total over all the ions that a collision gives, but leaves out excitation followed by autoionisation. Orbitals of like energies are listed together. Atoms beyond Ne have that basis uncontracted, and SBKJC core potentials, after Huo and Kim (Chem. Phys. Lett. 319, 576). Ionisation from those cores is left out.", "on_G₀W₀'s_levels": "The same sum, on ωB97X-D3(BJ)'s orbitals in that basis, with their binding energies from PySCF's G₀W₀ (density-fitted, by analytic continuation), and with no level moved. Each estimates a band of the photoelectron spectrum, without spin–orbit coupling, though beyond about 20 eV a real band often breaks up into satellites. Levels that DFT puts deeper than 40 eV only keep DFT's energies, and are marked so. A level's make-up is Löwdin's, in the free atoms' orbitals. Each spin has levels of its own, which only roughly stand for the ion's multiplets.", "dipole_and_polarisability": "ωB97M-V without its VV10 term, in PySCF, with all electrons in x2c-TZVPPall and diffuse functions. The polarisability is the electronic part alone, from the dipole in small static fields."}, "checks_against_measurements": ["On 13 measured peak cross sections of main-group molecules (etchants, CO2 and halides of Si, Ga, Ge and Sn), BEB on Hartree–Fock's levels is off by a mean of 1.54 Å² (20.6%), and it misses the limits that were set beforehand (20% in values, 50% in their differences, and 85% of those with the right sign). Its mean signed error is -9.8%, and its largest is 3.71 Å². Its differences between related molecules are 38% off, and 10 of the 11 that are clearly not zero have the right sign. On those 13, BEB on G₀W₀'s levels is off by 22.7%, and misses the limits too. On 7 more (alcohols, oxides of nitrogen and C2H2), which are too few to judge, the two are off by 12.5% and 20.6%, or 16.1% and 19.5% with a rough value for SiMe4.", "The rates, and the cross sections away from the peak, aren't checked.", "On 240 measured photoelectron bands up to 20 eV, of 50 small closed-shell molecules with no metal (matched in order), G₀W₀ is off by a mean of 0.24 eV (1.6%) and at most 1.0 eV, which passes the limit of 3% that was set beforehand. On 58 measured first bands of closed shells, many with heavy atoms, G₀W₀ is off by a mean of 0.15 eV (1.3%) and at most 0.5 eV, which passes the limit of 3% that was set beforehand. Radicals' aren't checked.", "On 16 measured polarisabilities (of hydrides, halides, three metallocenes and OsO4), ωB97M-V is off by a mean of 0.31 Å³ (3.6%), which passes the limit of 6% that was set beforehand, as do its trends. It had no case like this one, so this counts as unchecked."], "doubts": ["Some of these results are doubtful; see the notes after them."], "vertical_ionisation_energy_eV": {"ωB97M-V": 4.67, "PBE0-D3(BJ)": 5.04, "r²SCAN-D4": 5.11, "B2GP-PLYP-D3(BJ)": 4.85, "CCSD(T)": 4.94}, "Hartree–Fock_orbitals_[binding_eV,kinetic_eV,electrons]": [[5.0, 7.3, 1, "moved to the ionisation energy"], [7.8, 9.9, 1], [9.2, 13.0, 1], [15.0, 36.4, 1], [15.4, 33.8, 1], [19.1, 36.1, 4], [33.1, 49.1, 2], [424.9, 601.9, 2]], "BEB_cross_section_Å²": {"8 eV": 2.8, "10 eV": 4.32, "12 eV": 5.56, "15 eV": 6.79, "20 eV": 8.06, "30 eV": 9.25, "50 eV": 9.31, "70 eV": 8.68, "100 eV": 7.67, "200 eV": 5.4, "500 eV": 2.93, "1000 eV": 1.72}, "its_peak": {"eV": 40, "Å²": 9.46}, "BEB_rate_coefficient_for_Maxwellian_electrons_m³_per_s": {"kT = 2 eV": {"value": 6.5e-15, "with_the_methods'_highest_and_lowest_ionisation_energies": [4.6e-15, 6.5e-15]}, "kT = 3 eV": {"value": 1.9e-14, "with_the_methods'_highest_and_lowest_ionisation_energies": [1.5e-14, 1.9e-14]}, "kT = 5 eV": {"value": 5.3e-14, "with_the_methods'_highest_and_lowest_ionisation_energies": [4.4e-14, 5.3e-14]}, "kT = 10 eV": {"value": 1.3e-13, "with_the_methods'_highest_and_lowest_ionisation_energies": [1.2e-13, 1.3e-13]}}, "on_G₀W₀'s_levels": {"G₀W₀_levels_[binding_eV,kinetic_eV,electrons,make-up]": [[5.0, 7.5, 1, "98% Al 3p"], [8.2, 12.6, 1, "81% Al 3s"], [9.0, 15.0, 1, "77% Al 3s"], [14.0, 33.6, 2, "76% N 2p"], [18.2, 36.8, 4, "66% N 2p, 31% H 1s"], [29.3, 49.9, 2, "60% N 2s, 34% H 1s"], [393.6, 601.4, 2, "100% N 1s", "DFT's"]], "BEB_cross_section_Å²": {"8 eV": 2.11, "10 eV": 3.47, "12 eV": 4.63, "15 eV": 5.87, "20 eV": 7.28, "30 eV": 8.66, "50 eV": 8.99, "70 eV": 8.49, "100 eV": 7.57, "200 eV": 5.39, "500 eV": 2.94, "1000 eV": 1.73}, "its_peak": {"eV": 43, "Å²": 9.05}, "BEB_rate_coefficient_for_Maxwellian_electrons_m³_per_s": {"kT = 2 eV": 4.8e-15, "kT = 3 eV": 1.5e-14, "kT = 5 eV": 4.4e-14, "kT = 10 eV": 1.2e-13}, "agreement": "Its first level, at 5.02 eV, is 8% above ωB97M-V's vertical ionisation energy. Its peak is 4% below that on Hartree–Fock's levels, and its rate at kT = 3 eV is 21% below theirs."}, "in_ωB97M-V": {"dipole_moment_D": 4.77, "mean_polarisability_Å³": 16.7}, "atoms_in_ωB97X-D3(BJ)_Å": "Al 0.000 0.000 0.000; N 2.107 -0.365 0.807; H 2.646 -1.023 0.255; H 2.061 -0.701 1.764; H 2.605 0.521 0.824", "notes_on_the_results": {"doubts": ["Al(NH3) keeps 1 imaginary mode, of up to 103i cm⁻¹, which pushing the atoms that way didn't remove."]}, "run_times": ["ωB97X-D3(BJ) relaxations of a neutral species, with its vibrations, and its single points in four functionals and with spin–orbit coupling, and its ions at that structure, its Hartree–Fock orbitals and its dipole in small fields, in PySCF (5 atoms): 145 s on 4 vCPUs (AMD EPYC).", "ωB97X-D3(BJ) single points of a neutral and its cation, with the neutral's Hartree–Fock orbitals and G0W0 levels, in PySCF (5 atoms): 21 s on 4 vCPUs (Intel Xeon)."]}